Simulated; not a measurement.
{"formula": "Nb5Ga2Sn", "space_group": "Fmmm", "property": "electric field gradients and quadrupole couplings", "method": {"name": "r²SCAN", "program": "dft", "known_error": "In our tests on 74 crystals, 83 quadrupole couplings of various elements lay typically 10% from the measured ones, and within 25% four times in five, though small ones can be far off."}, "notes": ["The gradients are for atoms at rest. Vzz is the tensor's principal value of largest size. A coupling is the size of eQVzz/h, for the isotope's tabulated quadrupole moment Q (Stone, IAEA, INDC(NDS)-0833, 2021). A site's number counts its element's sites in the structure's order.", "Spin–orbit coupling is left out, which can move the gradients at and beside Sn. In our tests it moved some heavy elements' by next to nothing, and Bi's in Bi₂Se₃ by over half."], "caution": "Some of these results are doubtful; see the notes after them.", "values": {"sites": {"Nb1": {"Vzz_1e21_V_per_m2": 7.74, "asymmetry": 0.13, "isotope": "93Nb", "quadrupole_coupling_size_MHz": 59.9, "highest_NQR_line_MHz": 9.96}, "Nb2": {"Vzz_1e21_V_per_m2": 2.59, "asymmetry": 0.02, "isotope": "93Nb", "quadrupole_coupling_size_MHz": 20.0, "highest_NQR_line_MHz": 3.34}, "Nb3": {"Vzz_1e21_V_per_m2": -3.82, "asymmetry": 0.52, "isotope": "93Nb", "quadrupole_coupling_size_MHz": 29.6, "highest_NQR_line_MHz": 4.82}, "Ga1": {"Vzz_1e21_V_per_m2": 4.83, "asymmetry": 0.17, "Vzz_axis": "along a (towards a neighbouring Ga)", "isotope": "69Ga", "quadrupole_coupling_size_MHz": 20.0, "highest_NQR_line_MHz": 10.0}, "Ga2": {"Vzz_1e21_V_per_m2": 5.85, "asymmetry": 0.27, "Vzz_axis": "along a", "isotope": "69Ga", "quadrupole_coupling_size_MHz": 24.2, "highest_NQR_line_MHz": 12.2}, "Sn": {"Vzz_1e21_V_per_m2": 8.24, "asymmetry": 0.01}}}, "structure": {"cell": {"a": 5.11, "b": 14.772, "c": 14.915}, "sites": [["Nb", "8g", 0.2435, 0, 0], ["Nb", "16m", 0, 0.1066, 0.1711], ["Nb", "16m", 0, 0.1823, 0.3986], ["Ga", "8f", 0.25, 0.25, 0.25], ["Ga", "8h", 0, 0.1651, 0], ["Sn", "8i", 0, 0, 0.3304]], "relaxed_in": "r²SCAN", "starting_structure": "a calculated one, made by putting other elements into a structure from the Materials Project or the Crystallography Open Database and relaxing it with the learned potential PET-OMat"}, "ground_state": {"method": "r²SCAN", "program": "dft", "energy_above_hull_meV_per_atom": 8, "magnetic_order": "none"}, "notes_on_the_results": {"notes": ["By Löwdin's projections, Ga1's p orbital along the axis of Vzz holds 0.72 electrons, and the two across it 0.88 each on average; Ga2's p orbital along the axis of Vzz holds 0.80 electrons, and the two across it 0.86 each on average. These counts move charge from anions to cations, so they compare only between sites with like neighbours, and to about 0.03 electron. In our tests an imbalance of under 0.2 electron followed the gradient poorly.", "At Nb1, Nb2, Nb3 and Sn, a coarser mesh of k-points may change the gradient by up to a quarter, or by 0.04 × 10²¹ V/m² where it is small."]}, "run_times": {"this_property": ["r²SCAN single point with electric field gradients, 2 runs (16 atoms): 14 s (320 k-points) and 24 s (648 k-points) on 16 vCPUs (AMD EPYC).", "r²SCAN single point (16 atoms, 320 k-points): 24 s on 16 vCPUs (AMD EPYC).", "Together these used 17 vCPU-minutes."]}}